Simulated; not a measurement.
{"material": "LaTe on GaN(000-1)", "family": "contacts to nitride semiconductors", "design": {"semiconductor": "GaN", "face": "(000-1)", "contact": "LaTe"}, "name": "LaTe on GaN(000-1)", "semiconductor": "GaN", "semiconductor_face": "(000-1)", "contact": "LaTe", "contact_structure": "relaxed from COD 4344351", "contact_space_group": "Fm-3m", "spin": "none, so any magnetic order is left out", "terminating_element": null, "segregated_element": null, "method": "Periodic cells of alternating semiconductor and contact, each with two interfaces and its own orientation of the contact, which takes the strain. The learned potential PET-MAD chose each cell's endings and arrangement. Our DFT code then relaxed all but the semiconductor's middle in r²SCAN (PAW, 480 eV). A barrier joins r²SCAN's Fermi level to the bulk's HSE06 band edges through the electrostatic potential in that middle, with spin–orbit coupling in the valence edge. It is the named face's, and the interface energy is the mean of that face's and the opposite one's. The interface energy is against the bulk semiconductor and the strained contact, whose strain energy is the learned potential's, at the chemical potentials given, which are in the middle of any range that is left free, and against the pure element for any added atoms. That with no reservoir has each cell at the potentials that favour it least, of those that the two crystals allow. A relaxation has settled once its forces are under 0.12 eV/Å and the next step promises under 0.03 eV, or once they are under 0.35 eV/Å and two steps have gained under 0.03 eV.", "check_against_measurements": {"summary": "This method failed its comparison with measurements on such contacts. Against published electron barriers of 13 contacts on GaN and AlN, it was 1.16 eV off (root mean square), though studies of n-type and p-type layers differ by more than that among themselves. Within one study, the difference between two contacts was 1.00 eV off, which is worse than the 0.42 eV of predicting none. AlGaN₂, BN, most compounds and interface energies are unchecked. That comparison came before the search was made to favour stoichiometric faces, and a rerun of most of its cases was still worse than predicting none. The calculated gaps of GaN and AlN are 3.15 and 5.61 eV, against a measured 3.43 (Liu et al., MRS Proceedings) and 6.02 (Physical Review B 82, 075208, 2010). So these values are this method's, and aren't known to be a real contact's.", "properties": {}}, "notes": ["with one cell, the barrier is that of the arrangement found, and another search could give a different one", "on this polar face the barrier is rough, as the potential's slope in the semiconductor's middle is followed in a straight line to the face", "every interface is clean and at 0 K; the search lets the outer 3 to 4 Å of each crystal mix, which for a reactive metal can take up most or all of the contact, as that may be only 11 Å thick", "the search is short and can miss the lowest arrangement, and the barriers have no image lowering or band bending", "the k-mesh is shifted to leave out the zone's centre, so states at a band's very edge aren't sampled; a negative barrier means that the Fermi level lies in the band, and its size is rough", "VASP supplied the band edges' small steps from the k-mesh to the true extrema, and the spin–orbit shift", "in choosing the cells, any more or less N than a stoichiometric face has was priced at whichever end of the semiconductor's range of chemical potentials favours it least", "the search could add or remove outer atoms, so the element that meets the contact needn't be the one that usually ends this face"], "caution": "Some of these results are doubtful; see the notes after them.", "electron_barrier_eV": 1.73, "hole_barrier_eV": 1.42, "hse06_band_gap_eV": 3.15, "interface_energy_J_per_m2": 1.2, "interface_energy_with_no_reservoir_J_per_m2": 2.18, "values_are": "means over the cells", "cells_without_a_result": 0, "barrier_standard_error_eV": 0.27, "barrier_standard_error_is": "from the 0.27 eV by which such a contact's cells usually scatter", "chemical_potentials_against_the_elements_eV": {"Ga": -0.65, "N": -0.65, "La": -1.84, "Te": -1.84}, "cells": [{"contact_face": "(111)", "contact_strains_percent": [6.0, 6.0], "area_angstrom2": 61.6, "formula": "Ga61La15N64Te12", "electron_barrier_eV": 1.73, "hole_barrier_eV": 1.42, "interface_energy_J_per_m2": 1.2, "rough_electron_barrier_at_the_opposite_face_eV": 0.32, "depth_of_the_deepest_atom_whose_bonding_differs_from_the_bulks_angstrom": 5.5, "k_mesh": [4, 4, 1], "largest_force_eV_per_angstrom": 0.189, "relaxation_settled": false, "thickest_mixed_layer_angstrom": 1.0, "contact_atoms": 27, "contact_atoms_over_3.6_angstrom_from_the_semiconductors": 17, "structure_from_the_learned_potential": {"lattice_angstrom": [[6.377, 5.523, 0.0], [-7.971, 2.761, 0.0], [-2.272, 0.969, 39.96]], "species": ["Te", "Te", "Te", "La", "La", "La", "N", "N", "N", "N", "N", "N", "N", "Ga", "Ga", "Ga", "Ga", "Ga", "Ga", "Ga", "Ga", "Ga", "N", "N", "N", "N", "N", "N", "N", "Ga", "Ga", "Ga", "Ga", "Ga", "Ga", "Ga", "Ga", "Ga", "Ga", "N", "N", "N", "N", "N", "N", "N", "Ga", "Ga", "Ga", "Ga", "Ga", "Ga", "Ga", "N", "N", "N", "N", "N", "N", "N", "Ga", "Ga", "Ga", "Ga", "Ga", "Ga", "Ga", "N", "N", "N", "N", "N", "N", "N", "Ga", "Ga", "Ga", "Ga", "Ga", "Ga", "Ga", "N", "N", "N", "N", "N", "N", "N", "Ga", "Ga", "Ga", "Ga", "Ga", "Ga", "Ga", "N", "N", "N", "N", "N", "N", "N", "Ga", "Ga", "Ga", "Ga", "Ga", "Ga", "Ga", "N", "N", "N", "N", "N", "N", "N", "Ga", "Ga", "Ga", "Ga", "Ga", "Ga", "Ga", "N", "N", "N", "N", "N", "N", "N", "La", "La", "La", "N", "Te", "Te", "Te", "La", "La", "La", "Te", "Te", "Te", "La", "La", "La", "Te", "Te", "Te", "La", "La", "La"], "cartesian_positions_angstrom": [[-1.462, 5.328, -14.839], [1.702, 1.884, -14.656], [3.328, 6.412, -14.682], [0.412, 7.306, -13.1], [-3.153, 5.593, -12.008], [-1.299, 2.352, -11.98], [-1.142, 6.46, -11.38], [-6.158, 3.489, -11.192], [1.822, 6.358, -11.338], [-2.828, 3.67, -10.772], [-1.448, 0.661, -10.352], [0.225, 3.401, -10.573], [3.307, 3.58, -10.234], [1.832, 2.529, -10.745], [3.262, 5.398, -10.685], [0.243, 5.358, -10.625], [-1.286, 8.047, -10.285], [-4.48, 2.67, -10.6], [-2.823, 3.709, -8.616], [-1.412, 0.839, -8.308], [3.407, 3.587, -8.206], [0.252, 3.477, -8.463], [0.311, 5.408, -8.749], [-7.654, 2.612, -8.295], [-4.456, 2.665, -8.742], [1.793, 2.629, -7.599], [3.356, 5.471, -7.571], [-2.946, 5.427, -7.632], [-1.385, 2.708, -7.724], [1.711, 6.456, -7.922], [-5.933, 3.402, -7.697], [-1.106, 6.248, -7.689], [-4.83, 2.709, -5.564], [-3.185, 5.449, -5.587], [-1.562, 2.797, -5.658], [-0.0, 5.597, -5.563], [-0.009, 0.006, -5.182], [1.597, 2.799, -5.57], [3.216, 5.498, -5.534], [-6.403, 3.725, -4.85], [3.217, 3.653, -4.944], [-3.182, 3.632, -4.954], [-1.657, 6.446, -4.842], [-1.598, 0.961, -4.956], [0.001, 3.712, -4.95], [1.634, 6.41, -4.848], [-6.377, 3.682, -2.917], [3.188, 3.682, -2.917], [-3.188, 3.682, -2.917], [-1.594, 6.443, -2.917], [-1.594, 0.92, -2.917], [0.0, 3.682, -2.917], [1.594, 6.443, -2.917], [-4.783, 2.761, -2.277], [-3.188, 5.522, -2.277], [-1.594, 2.761, -2.277], [0.0, 5.522, -2.277], [0.0, 0.0, -2.277], [1.594, 2.761, -2.277], [3.188, 5.522, -2.277], [-4.783, 2.761, -0.32], [-3.188, 5.522, -0.32], [-1.594, 2.761, -0.32], [0.0, 5.522, -0.32], [0.0, 0.0, -0.32], [1.594, 2.761, -0.32], [3.188, 5.522, -0.32], [-6.377, 3.682, 0.32], [3.188, 3.682, 0.32], [-3.188, 3.682, 0.32], [-1.594, 6.443, 0.32], [-1.594, 0.92, 0.32], [0.0, 3.682, 0.32], [1.594, 6.443, 0.32], [-6.377, 3.682, 2.277], [3.188, 3.682, 2.277], [-3.188, 3.682, 2.277], [-1.594, 6.443, 2.277], [-1.594, 0.92, 2.277], [0.0, 3.682, 2.277], [1.594, 6.443, 2.277], [-4.783, 2.761, 2.917], [-3.188, 5.522, 2.917], [-1.594, 2.761, 2.917], [0.0, 5.522, 2.917], [0.0, 0.0, 2.917], [1.594, 2.761, 2.917], [3.188, 5.522, 2.917], [-4.779, 2.774, 4.871], [-3.18, 5.518, 4.871], [-1.603, 2.762, 4.87], [-0.004, 5.533, 4.873], [0.001, 0.003, 4.874], [1.591, 2.756, 4.874], [3.199, 5.526, 4.874], [-6.377, 3.675, 5.519], [3.193, 3.676, 5.484], [-3.188, 3.684, 5.532], [-1.602, 6.45, 5.519], [-1.586, 0.927, 5.519], [-0.01, 3.684, 5.484], [1.599, 6.454, 5.484], [-0.034, 3.683, 7.425], [3.209, 3.658, 7.426], [1.609, 6.478, 7.426], [-1.561, 0.936, 7.486], [-6.384, 3.652, 7.486], [-1.62, 6.47, 7.487], [-3.188, 3.686, 7.506], [1.58, 2.772, 8.008], [3.189, 5.511, 8.011], [0.013, 5.535, 8.011], [-4.779, 2.764, 8.15], [-1.595, 2.769, 8.15], [-3.191, 5.523, 8.151], [-0.001, 0.004, 8.172], [1.519, 2.793, 9.898], [3.205, 5.449, 9.901], [0.061, 5.58, 9.901], [-4.782, 2.803, 10.145], [-1.623, 2.751, 10.148], [-3.158, 5.511, 10.148], [-0.0, 0.007, 10.223], [-6.379, 3.779, 10.742], [-1.513, 6.405, 10.746], [-1.674, 0.878, 10.748], [1.628, 6.423, 10.716], [3.149, 3.671, 10.716], [0.006, 3.729, 10.716], [-3.188, 3.686, 10.885], [2.357, 2.42, 12.601], [3.105, 6.371, 12.602], [-0.684, 5.047, 12.606], [1.588, 4.61, 13.63], [-5.438, 2.309, 14.686], [-3.269, 6.314, 14.682], [-0.884, 2.442, 14.688], [-3.205, 3.688, 16.538], [6.362, 5.527, 16.544], [1.593, 4.614, 15.76], [3.624, 6.385, 18.172], [-0.974, 5.485, 18.168], [2.089, 1.944, 18.173], [4.278, 3.663, 19.975], [-0.598, 2.736, 20.008], [1.036, 7.404, 20.01], [-3.22, 3.713, 21.75], [6.321, 5.501, 21.735], [1.605, 4.584, 21.677], [3.645, 6.487, 23.374], [-0.998, 5.497, 23.385], [2.026, 1.816, 23.384]]}, "structure_relaxed_in_r2scan": {"lattice_angstrom": [[6.377, 5.523, 0.0], [-7.971, 2.761, 0.0], [-2.168, 0.903, 40.112]], "species": ["Te", "Te", "Te", "La", "La", "La", "N", "N", "N", "N", "N", "N", "N", "Ga", "Ga", "Ga", "Ga", "Ga", "Ga", "Ga", "Ga", "Ga", "N", "N", "N", "N", "N", "N", "N", "Ga", "Ga", "Ga", "Ga", "Ga", "Ga", "Ga", "Ga", "Ga", "Ga", "N", "N", "N", "N", "N", "N", "N", "Ga", "Ga", "Ga", "Ga", "Ga", "Ga", "Ga", "N", "N", "N", "N", "N", "N", "N", "Ga", "Ga", "Ga", "Ga", "Ga", "Ga", "Ga", "N", "N", "N", "N", "N", "N", "N", "Ga", "Ga", "Ga", "Ga", "Ga", "Ga", "Ga", "N", "N", "N", "N", "N", "N", "N", "Ga", "Ga", "Ga", "Ga", "Ga", "Ga", "Ga", "N", "N", "N", "N", "N", "N", "N", "Ga", "Ga", "Ga", "Ga", "Ga", "Ga", "Ga", "N", "N", "N", "N", "N", "N", "N", "Ga", "Ga", "Ga", "Ga", "Ga", "Ga", "Ga", "N", "N", "N", "N", "N", "N", "N", "La", "La", "La", "N", "Te", "Te", "Te", "La", "La", "La", "Te", "Te", "Te", "La", "La", "La", "Te", "Te", "Te", "La", "La", "La"], "cartesian_positions_angstrom": [[-1.506, 5.474, -15.015], [1.637, 1.862, -14.83], [3.163, 6.611, -15.016], [0.389, 7.305, -13.044], [-3.103, 5.479, -12.039], [-1.274, 2.215, -11.874], [-1.101, 6.398, -11.365], [-6.125, 3.454, -11.153], [1.874, 6.322, -11.376], [-2.776, 3.584, -10.664], [-1.4, 0.627, -10.23], [0.28, 3.353, -10.542], [3.374, 3.532, -10.224], [1.907, 2.49, -10.692], [3.515, 5.226, -11.318], [0.338, 5.307, -10.652], [-1.272, 7.995, -10.262], [-4.435, 2.588, -10.588], [-2.788, 3.646, -8.618], [-1.373, 0.798, -8.309], [3.464, 3.542, -8.285], [0.276, 3.42, -8.477], [0.353, 5.362, -8.741], [-7.597, 2.557, -8.234], [-4.424, 2.567, -8.702], [1.828, 2.612, -7.597], [3.427, 5.398, -7.539], [-2.918, 5.377, -7.622], [-1.349, 2.668, -7.675], [1.898, 6.283, -8.204], [-5.877, 3.365, -7.659], [-1.074, 6.187, -7.676], [-4.827, 2.755, -5.559], [-3.175, 5.444, -5.603], [-1.551, 2.791, -5.652], [-0.018, 5.58, -5.568], [-0.002, 0.002, -5.212], [1.607, 2.789, -5.588], [3.213, 5.489, -5.548], [-6.424, 3.744, -4.813], [3.22, 3.65, -4.927], [-3.166, 3.639, -4.917], [-1.672, 6.453, -4.82], [-1.601, 0.952, -4.935], [0.012, 3.701, -4.923], [1.627, 6.423, -4.872], [-6.377, 3.682, -2.917], [3.188, 3.682, -2.917], [-3.188, 3.682, -2.917], [-1.594, 6.443, -2.917], [-1.594, 0.92, -2.917], [0.0, 3.682, -2.917], [1.594, 6.443, -2.917], [-4.783, 2.761, -2.277], [-3.188, 5.522, -2.277], [-1.594, 2.761, -2.277], [0.0, 5.522, -2.277], [0.0, 0.0, -2.277], [1.594, 2.761, -2.277], [3.188, 5.522, -2.277], [-4.783, 2.761, -0.32], [-3.188, 5.522, -0.32], [-1.594, 2.761, -0.32], [0.0, 5.522, -0.32], [0.0, 0.0, -0.32], [1.594, 2.761, -0.32], [3.188, 5.522, -0.32], [-6.377, 3.682, 0.32], [3.188, 3.682, 0.32], [-3.188, 3.682, 0.32], [-1.594, 6.443, 0.32], [-1.594, 0.92, 0.32], [0.0, 3.682, 0.32], [1.594, 6.443, 0.32], [-6.377, 3.682, 2.277], [3.188, 3.682, 2.277], [-3.188, 3.682, 2.277], [-1.594, 6.443, 2.277], [-1.594, 0.92, 2.277], [0.0, 3.682, 2.277], [1.594, 6.443, 2.277], [-4.783, 2.761, 2.917], [-3.188, 5.522, 2.917], [-1.594, 2.761, 2.917], [0.0, 5.522, 2.917], [0.0, 0.0, 2.917], [1.594, 2.761, 2.917], [3.188, 5.522, 2.917], [-4.78, 2.773, 4.876], [-3.182, 5.517, 4.876], [-1.604, 2.761, 4.876], [-0.006, 5.532, 4.878], [-0.0, 0.002, 4.88], [1.59, 2.754, 4.878], [3.197, 5.526, 4.878], [-6.377, 3.676, 5.518], [3.192, 3.676, 5.483], [-3.189, 3.684, 5.53], [-1.601, 6.45, 5.518], [-1.587, 0.926, 5.517], [-0.009, 3.684, 5.483], [1.598, 6.452, 5.484], [-0.034, 3.68, 7.43], [3.209, 3.659, 7.43], [1.606, 6.478, 7.43], [-1.562, 0.935, 7.492], [-6.384, 3.651, 7.492], [-1.621, 6.469, 7.492], [-3.189, 3.685, 7.513], [1.582, 2.772, 8.01], [3.187, 5.512, 8.01], [0.012, 5.532, 8.011], [-4.78, 2.763, 8.146], [-1.594, 2.768, 8.145], [-3.192, 5.525, 8.146], [-0.0, 0.004, 8.168], [1.524, 2.794, 9.906], [3.198, 5.453, 9.907], [0.059, 5.574, 9.907], [-4.782, 2.795, 10.163], [-1.621, 2.752, 10.162], [-3.165, 5.512, 10.163], [-0.001, 0.004, 10.233], [-6.382, 3.779, 10.738], [-1.513, 6.405, 10.738], [-1.673, 0.876, 10.738], [1.624, 6.416, 10.72], [3.144, 3.677, 10.722], [0.012, 3.728, 10.721], [-3.189, 3.687, 10.866], [2.315, 2.425, 12.624], [3.118, 6.326, 12.623], [-0.662, 5.064, 12.622], [1.588, 4.61, 13.638], [-5.436, 2.315, 14.668], [-3.264, 6.319, 14.665], [-0.872, 2.428, 14.68], [-3.193, 3.695, 16.569], [6.373, 5.512, 16.599], [1.588, 4.617, 15.772], [3.643, 6.396, 18.181], [-0.97, 5.5, 18.16], [2.097, 1.943, 18.19], [4.236, 3.689, 19.972], [-0.555, 2.862, 19.992], [1.077, 7.325, 19.988], [-3.202, 3.725, 21.714], [6.33, 5.54, 21.706], [1.615, 4.633, 21.691], [3.626, 6.512, 23.422], [-0.967, 5.458, 23.415], [2.073, 1.923, 23.372]]}}], "notes_on_the_results": {"notes": ["the relaxation of cell 1 stopped before it had settled, so those values aren't a fully relaxed interface's", "the search could add or remove atoms at the chemical potentials given, as if from a reservoir, and the interface energy includes what that gained; had the two crystals been their only source, with pure elements left over, the same cells would give 2.18 J/m², or less if those elements reacted in turn"]}, "run_times": ["structure search with the learned potential PET-MAD (152 atoms): 673 s on 16 vCPUs (AMD EPYC).", "r²SCAN relaxation in our DFT code (152 atoms): 670 s on 16 vCPUs (AMD EPYC).", "r²SCAN single point in our DFT code (152 atoms): 798 s on 16 vCPUs (AMD EPYC)."]}